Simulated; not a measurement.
{"material": "amorphous SiO₂/largely crystalline HfO₂ with an oxide layer of 75% Dy and 25% Ta", "family": "dipole layers between amorphous silica and largely crystalline hafnia", "design": {"dopant": "Dy", "codopant": "Ta", "share": 25}, "added_cations_1e14_per_cm2": {"Dy": 5.44, "Ta": 1.81}, "method": "Learned potentials made this structure. NEP89 quenched the two films, and PET-MAD relaxed them, and then, with every mass set to 25 u, melted the middle of the stack at 5000 K, held it at 3200 K for 4.5 ps, cooled it to 1400 K in 9 ps and then to 100 K, and relaxed it. r²SCAN in our DFT code at 500 eV (PAW, Γ point, dipole correction) then relaxed it for up to 12 steps, towards 0.12 eV/Å. Atoms tagged 0 stayed where the potentials put them, and those tagged 2 moved as one body. The undoped stacks' and crystalline oxides' values were calculated beforehand in our DFT code, with the same PAW files. A threshold shift is the vacuum step of a blank, which is the same stack with a layer of HfO₂, less this stack's. The learned potential is poor for open 4f shells, so it melted Y in place of Dy, and only the DFT relaxation tells the two apart. There Dy is trivalent, with its 4f electrons held in the core, so their levels are left out of the gap.", "check_against_measurements": "This method missed its check: for six elements, differences between mean shifts were 0.32 V off, where 0.25 was allowed and predicting no change gives 0.44. That supports a large change's direction, and not its size. The other quantities are unchecked. Measured with Dy alone, in other stacks: about −0.25 V from a 1 nm cap, of which an unknown share reached the interface (Van Elshocht et al., Journal of Vacuum Science and Technology B 27, 209, 2009).", "limits": "There is no silicon channel, gate metal or fixed charge, and the layer was put at the interface by hand. The potentials have no explicit long-range electrostatics. PET-MAD's energies favour large dipoles more than r²SCAN's do, so it probably exaggerates differences between layers. The slab's free faces can set its gap. The melt's height is fixed by an assumed volume for each oxide, which the added thickness mostly repeats.", "note": "This is one small glass. Its step scatters from glass to glass by 0.6 to 1.2 V, depending on the layer, so only the mean of many is a prediction. A state's shares are as our DFT code divides it among the atoms, and another division would give other shares.", "caution": "Some of these results are doubtful; see the notes after them.", "zero_of_the_shifts": "The blank only adds HfO₂ to HfO₂, which should shift nothing, yet its vacuum step lies 0.26 ± 0.05 V from that of the stack with no layer, for an unknown cause. So the zero of these shifts is unsure by about that much, and those from the blank were mostly more negative than the measured ones.", "threshold_shift_of_all_cells_V": {"mean": -0.302, "standard_error": 0.072, "cells": 127, "mean_from_the_stack_with_no_layer": -0.039}, "r2SCAN": {"vacuum_step_hafnia_less_silica_eV": -0.917, "slab_gap_eV": 4.245, "highest_filled_state_shares": {"O": 0.95, "Si": 0.0, "Hf": 0.05, "Dy": 0.0, "Ta": 0.0}, "lowest_empty_state_shares": {"O": 0.4, "Si": 0.0, "Hf": 0.56, "Dy": 0.0, "Ta": 0.04}, "threshold_shift_V": -0.608, "largest_force_left_eV_per_angstrom": 0.097, "dopants": {"Dy": {"effective_coordination_number": 5.55, "oxygen_bond_angstrom": 2.268, "share_of_its_oxygens_on_Si": 0.39, "share_of_its_oxygens_on_Hf": 0.57}, "Ta": {"effective_coordination_number": 5.46, "oxygen_bond_angstrom": 1.971, "share_of_its_oxygens_on_Si": 0.17, "share_of_its_oxygens_on_Hf": 0.58}}, "Si_O_Si_bridges": 42, "oxygens_on_one_Si": 12, "O_O_bonds": 0}, "structure_from_the_learned_potentials": {"cell_angstrom": [10.5, 10.5, 29.0], "elements": "O Si Si O O O Si O O O O Si O Si Si O Si Si O O O Si Si O O O O O O O O O Si O O O Si Si O O O Si O O O O Si O Si O Si O O O O Si O O Si Si O O Si Si O O Si O Si O O O Hf O O Hf O O Hf O O O Hf Hf Hf O O Hf O O Hf O O Hf O O O Hf O O O O O O Hf Hf O O O O O O O O O O O Hf Hf O O O O O O Hf Hf O O Hf O O Hf Hf Hf O O O O Hf O Hf Hf Hf O Dy Dy O O O O O Dy O O O Ta O Ta Dy Dy O O O O Dy", "tags": "1101111001111010111110111011011110010100000000110000011001111100100100001221221122211221221112221111111221112112122212211121221222112222211112211111111111111111111111", "positions_angstrom": [[1.622, 2.607, 9.402], [1.934, 8.303, 9.249], [0.545, 3.571, 8.675], [9.648, 1.263, 13.957], [10.221, 4.327, 9.829], [7.193, 3.085, 12.401], [4.147, 4.444, 12.226], [4.433, 6.752, 5.088], [5.133, 9.379, 5.584], [7.207, 9.397, 9.313], [4.86, 5.522, 9.299], [9.618, 5.582, 10.655], [0.683, 9.884, 12.582], [8.955, 9.348, 6.725], [6.147, 8.107, 15.842], [5.259, 4.156, 5.144], [1.36, 4.863, 12.565], [10.281, 9.073, 11.473], [4.018, 9.547, 12.2], [4.225, 3.39, 13.449], [8.359, 5.296, 11.654], [8.358, 6.497, 7.978], [3.678, 10.282, 10.847], [5.604, 5.121, 11.956], [3.796, 3.462, 10.911], [4.256, 7.725, 7.526], [9.045, 6.577, 9.48], [0.345, 5.836, 11.724], [6.817, 6.023, 7.902], [2.892, 5.467, 12.439], [9.35, 8.057, 12.268], [4.246, 0.949, 14.303], [6.216, 0.213, 9.162], [9.848, 2.943, 7.701], [9.446, 10.3, 7.939], [5.297, 8.157, 17.242], [4.066, 5.213, 5.522], [2.382, 2.627, 10.836], [5.896, 3.523, 7.555], [5.955, 1.586, 5.629], [10.474, 4.151, 5.412], [6.244, 3.152, 6.009], [1.408, 8.662, 7.762], [2.59, 8.597, 5.521], [10.284, 9.016, 5.799], [8.441, 7.936, 7.299], [7.009, 4.402, 11.491], [9.468, 10.214, 10.61], [6.064, 0.06, 6.243], [7.864, 3.404, 5.822], [1.165, 8.214, 6.229], [2.559, 4.74, 5.075], [1.379, 4.453, 7.578], [7.53, 1.219, 9.313], [2.78, 1.104, 11.195], [1.242, 4.994, 6.026], [0.971, 6.608, 6.058], [2.573, 6.789, 9.193], [0.21, 0.086, 14.011], [8.556, 10.401, 9.313], [5.142, 0.466, 10.367], [6.926, 4.116, 9.881], [9.262, 3.897, 6.486], [3.867, 6.323, 8.315], [3.067, 9.409, 9.652], [5.434, 0.229, 7.742], [4.122, 8.143, 5.928], [0.794, 8.367, 10.39], [6.134, 4.733, 8.616], [9.126, 5.378, 7.128], [7.634, 10.082, 6.086], [3.843, 5.244, 7.121], [4.104, 2.278, 18.611], [5.554, 7.662, 22.109], [5.552, 10.386, 21.915], [8.665, 9.366, 20.119], [9.053, 7.662, 22.107], [7.305, 5.176, 23.87], [4.06, 6.119, 16.448], [5.528, 5.415, 17.702], [9.056, 10.385, 21.916], [0.303, 2.735, 23.92], [9.053, 3.883, 23.497], [9.123, 5.235, 19.617], [7.327, 5.317, 16.489], [3.802, 5.176, 23.87], [9.051, 2.411, 22.107], [3.166, 8.776, 17.477], [3.802, 7.984, 23.922], [7.303, 2.734, 23.925], [1.648, 10.074, 19.842], [7.302, 0.249, 16.608], [9.208, 3.305, 19.189], [9.055, 9.132, 23.499], [0.304, 7.984, 23.922], [0.304, 10.427, 23.872], [1.45, 9.598, 17.908], [0.361, 2.428, 18.237], [8.646, 5.799, 17.809], [0.179, 9.007, 20.405], [3.921, 6.382, 20.323], [0.646, 1.335, 19.983], [0.141, 6.593, 15.891], [0.302, 5.177, 23.87], [2.054, 3.882, 23.496], [9.047, 9.818, 16.634], [7.292, 5.85, 20.226], [7.452, 0.639, 20.142], [7.303, 10.425, 23.872], [1.637, 0.523, 14.646], [5.795, 6.543, 15.348], [9.055, 5.136, 21.912], [3.85, 1.119, 20.244], [2.054, 10.385, 21.915], [5.554, 5.136, 21.914], [5.554, 2.411, 22.11], [5.903, 3.198, 19.267], [5.554, 3.883, 23.497], [7.303, 6.547, 22.396], [0.939, 4.599, 18.145], [6.856, 8.594, 20.079], [3.469, 4.053, 19.39], [2.054, 2.41, 22.107], [9.59, 1.085, 17.503], [3.803, 2.735, 23.923], [3.803, 1.296, 22.398], [5.452, 5.09, 19.74], [7.304, 7.984, 23.924], [2.052, 5.136, 21.914], [2.054, 9.132, 23.498], [2.278, 2.12, 17.63], [10.474, 3.294, 16.135], [0.302, 6.546, 22.396], [5.554, 9.132, 23.499], [0.302, 1.296, 22.397], [2.053, 7.662, 22.106], [3.803, 10.426, 23.873], [0.316, 6.168, 20.249], [1.418, 3.335, 11.941], [2.191, 5.591, 19.596], [5.613, 9.314, 14.895], [7.302, 1.296, 22.398], [3.803, 6.547, 22.396], [5.466, 9.979, 19.85], [10.098, 9.335, 14.93], [9.266, 7.17, 14.261], [2.83, 2.295, 15.348], [7.791, 8.077, 15.82], [3.626, 9.153, 19.44], [2.783, 4.638, 15.935], [0.856, 4.744, 14.08], [7.478, 3.374, 16.529], [5.478, 1.684, 12.725], [6.633, 1.541, 14.524], [4.725, 2.371, 16.53], [3.155, 7.727, 15.608], [0.866, 4.946, 16.156], [5.499, 0.682, 18.205], [5.526, 0.698, 15.917], [7.528, 1.981, 18.314], [8.419, 2.92, 14.526], [8.299, 5.229, 14.737], [9.008, 8.882, 18.27], [3.743, 10.349, 16.395], [2.792, 6.68, 17.959], [3.297, 9.473, 14.238]]}, "structure_after_r2SCAN": {"cell_angstrom": [10.5, 10.5, 29.0], "elements": "O Si Si O O O Si O O O O Si O Si Si O Si Si O O O Si Si O O O O O O O O O Si O O O Si Si O O O Si O O O O Si O Si O Si O O O O Si O O Si Si O O Si Si O O Si O Si O O O Hf O O Hf O O Hf O O O Hf Hf Hf O O Hf O O Hf O O Hf O O O Hf O O O O O O Hf Hf O O O O O O O O O O O Hf Hf O O O O O O Hf Hf O O Hf O O Hf Hf Hf O O O O Hf O Hf Hf Hf O Dy Dy O O O O O Dy O O O Ta O Ta Dy Dy O O O O Dy", "tags": "1101111001111010111110111011011110010100000000110000011001111100100100001221221122211221221112221111111221112112122212211121221222112222211112211111111111111111111111", "positions_angstrom": [[1.614, 2.618, 9.428], [1.949, 8.31, 9.226], [0.545, 3.571, 8.675], [9.616, 0.986, 13.866], [10.173, 4.301, 9.799], [7.236, 3.016, 12.335], [4.206, 4.415, 12.2], [4.433, 6.752, 5.088], [5.133, 9.379, 5.584], [7.199, 9.4, 9.301], [4.86, 5.52, 9.295], [9.648, 5.6, 10.609], [0.752, 9.752, 12.47], [8.955, 9.348, 6.725], [6.165, 7.874, 15.592], [5.259, 4.156, 5.144], [1.401, 4.951, 12.488], [10.272, 8.991, 11.402], [4.022, 9.442, 12.055], [4.283, 3.314, 13.38], [8.44, 5.26, 11.66], [8.358, 6.497, 7.978], [3.669, 10.292, 10.787], [5.667, 5.088, 11.948], [3.797, 3.492, 10.861], [4.256, 7.725, 7.526], [9.04, 6.592, 9.464], [0.488, 5.883, 11.508], [6.817, 6.023, 7.902], [2.968, 5.457, 12.451], [9.365, 7.936, 12.157], [4.25, 0.788, 14.148], [6.223, 0.222, 9.153], [9.848, 2.943, 7.701], [9.446, 10.3, 7.939], [5.304, 7.897, 16.994], [4.066, 5.213, 5.522], [2.393, 2.647, 10.852], [5.896, 3.523, 7.555], [5.955, 1.586, 5.629], [10.474, 4.151, 5.412], [6.244, 3.152, 6.009], [1.408, 8.662, 7.762], [2.59, 8.597, 5.521], [10.284, 9.016, 5.799], [8.441, 7.936, 7.299], [7.075, 4.37, 11.484], [9.448, 10.182, 10.61], [6.064, 0.06, 6.243], [7.864, 3.404, 5.822], [1.165, 8.214, 6.229], [2.559, 4.74, 5.075], [1.379, 4.453, 7.578], [7.539, 1.222, 9.297], [2.808, 1.124, 11.212], [1.242, 4.994, 6.026], [0.971, 6.608, 6.058], [2.591, 6.8, 9.198], [0.25, -0.115, 13.913], [8.556, 10.396, 9.311], [5.137, 0.495, 10.333], [6.963, 4.132, 9.864], [9.262, 3.897, 6.486], [3.867, 6.323, 8.315], [3.035, 9.474, 9.57], [5.434, 0.229, 7.742], [4.122, 8.143, 5.928], [0.769, 8.337, 10.297], [6.134, 4.733, 8.616], [9.126, 5.378, 7.128], [7.634, 10.082, 6.086], [3.843, 5.244, 7.121], [4.111, 2.026, 18.415], [5.55, 7.375, 21.878], [5.548, 10.098, 21.684], [8.67, 9.082, 19.891], [9.049, 7.375, 21.876], [7.301, 4.889, 23.639], [4.063, 5.886, 16.176], [5.49, 5.162, 17.47], [9.052, 10.098, 21.685], [0.299, 2.448, 23.689], [9.049, 3.596, 23.266], [9.127, 4.944, 19.422], [7.313, 5.099, 16.308], [3.798, 4.889, 23.639], [9.047, 2.124, 21.876], [3.152, 8.506, 17.253], [3.798, 7.697, 23.691], [7.299, 2.447, 23.694], [1.662, 9.805, 19.616], [7.301, -0.004, 16.426], [9.205, 3.022, 18.967], [9.051, 8.845, 23.268], [0.3, 7.697, 23.69], [0.3, 10.14, 23.641], [1.462, 9.363, 17.685], [0.351, 2.148, 18.023], [8.627, 5.533, 17.639], [0.193, 8.741, 20.179], [3.924, 6.134, 20.085], [0.637, 1.064, 19.741], [0.087, 6.46, 15.974], [0.298, 4.89, 23.639], [2.05, 3.595, 23.266], [9.048, 9.552, 16.389], [7.288, 5.58, 20.008], [7.446, 0.357, 19.915], [7.299, 10.138, 23.641], [1.657, 0.378, 14.533], [5.797, 6.315, 15.097], [9.051, 4.849, 21.682], [3.834, 0.831, 20.018], [2.05, 10.098, 21.684], [5.55, 4.849, 21.683], [5.55, 2.124, 21.878], [5.915, 2.942, 19.048], [5.55, 3.596, 23.266], [7.299, 6.26, 22.165], [0.924, 4.309, 17.995], [6.86, 8.312, 19.837], [3.47, 3.789, 19.202], [2.05, 2.124, 21.876], [9.601, 0.862, 17.204], [3.799, 2.448, 23.692], [3.799, 1.009, 22.167], [5.453, 4.833, 19.508], [7.3, 7.697, 23.693], [2.048, 4.849, 21.683], [2.05, 8.845, 23.267], [2.284, 1.899, 17.428], [10.525, 3.16, 15.827], [0.298, 6.259, 22.165], [5.55, 8.846, 23.268], [0.298, 1.009, 22.166], [2.049, 7.376, 21.874], [3.799, 10.139, 23.642], [0.311, 5.898, 20.032], [1.457, 3.368, 11.988], [2.197, 5.329, 19.391], [5.616, 9.109, 14.686], [7.298, 1.01, 22.167], [3.799, 6.26, 22.165], [5.477, 9.697, 19.621], [10.221, 9.069, 14.777], [9.442, 6.839, 14.096], [2.846, 2.128, 15.214], [7.81, 7.852, 15.576], [3.632, 8.876, 19.208], [2.736, 4.44, 15.662], [0.694, 5.095, 13.919], [7.494, 3.165, 16.372], [5.498, 1.604, 12.629], [6.647, 1.359, 14.388], [4.74, 2.15, 16.372], [3.152, 7.504, 15.367], [0.86, 4.822, 16.077], [5.501, 0.421, 17.989], [5.531, 0.453, 15.752], [7.533, 1.71, 18.093], [8.449, 2.711, 14.41], [8.312, 5.012, 14.589], [9.032, 8.665, 18.044], [3.749, 10.104, 16.209], [2.764, 6.387, 17.701], [3.28, 9.316, 14.066]]}, "notes_on_the_results": {"known_limit": "Where our DFT code holds a lanthanide's 4f shell in the core, it uses pslibrary's PAW files with an added f projector. That projector was set by agreement with VASP, so a repeat in VASP isn't wholly independent. "}, "run_times": ["melt and quench of 2 cells with the learned potential PET-MAD, 64 runs (166 atoms): 2,088 to 6,981 s each on 4 vCPUs (AMD EPYC, Intel Xeon).", "r²SCAN relaxation in our DFT code, 127 runs (166 atoms): 126 to 1,321 s each on 16 vCPUs (AMD EPYC, Intel Xeon).", "HSE06 single point in our DFT code, 4 runs (166 atoms): 553 to 970 s each on 16 vCPUs (AMD EPYC, Intel Xeon)."]}